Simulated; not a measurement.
{"material": "amorphous SiO₂/largely crystalline HfO₂ with an oxide layer of 75% Ag and 25% Be", "family": "dipole layers between amorphous silica and largely crystalline hafnia", "design": {"dopant": "Be", "codopant": "Ag", "share": 75}, "added_cations_1e14_per_cm2": {"Ag": 5.44, "Be": 1.81}, "method": "Learned potentials made this structure. NEP89 quenched the two films, and PET-MAD relaxed them, and then, with every mass set to 25 u, melted the middle of the stack at 5000 K, held it at 3200 K for 4.5 ps, cooled it to 1400 K in 9 ps and then to 100 K, and relaxed it. r²SCAN at 500 eV (PAW, Γ point, dipole correction) then relaxed it for up to 12 steps, towards 0.12 eV/Å. Atoms tagged 0 stayed where the potentials put them, and those tagged 2 moved as one body. The undoped stacks' and crystalline oxides' values were calculated beforehand in the DFT code, with the same PAW files. A threshold shift is the vacuum step of a blank, which is the same stack with a layer of HfO₂, less this stack's.", "check_against_measurements": "This method missed its check: for six elements, differences between mean shifts were 0.32 V off, where 0.25 was allowed and predicting no change gives 0.44. That supports a large change's direction, and not its size. The other quantities are unchecked. No measured shift was compared for Ag. No measured shift was compared for Be.", "limits": "There is no silicon channel, gate metal or fixed charge, and the layer was put at the interface by hand. The potentials have no explicit long-range electrostatics. PET-MAD's energies favour large dipoles more than r²SCAN's do, so it probably exaggerates differences between layers. The slab's free faces can set its gap. The melt's height is fixed by an assumed volume for each oxide, which the added thickness mostly repeats.", "note": "This is one small glass. Its step scatters from glass to glass by 0.6 to 1.2 V, depending on the layer, so only the mean of many is a prediction. A state's shares are as the DFT code divides it among the atoms, and another division would give other shares.", "zero_of_the_shifts": "The blank only adds HfO₂ to HfO₂, which should shift nothing, yet its vacuum step lies 0.26 ± 0.05 V from that of the stack with no layer, for an unknown cause. So the zero of these shifts is unsure by about that much, and those from the blank were mostly more negative than the measured ones.", "threshold_shift_of_all_cells_V": {"mean": -0.872, "standard_error": 0.078, "cells": 122, "mean_from_the_stack_with_no_layer": -0.612}, "r2SCAN": {"vacuum_step_hafnia_less_silica_eV": -0.284, "slab_gap_eV": 2.569, "highest_filled_state_shares": {"O": 0.94, "Si": 0.0, "Hf": 0.04, "Ag": 0.02, "Be": 0.0}, "lowest_empty_state_shares": {"O": 0.38, "Si": 0.03, "Hf": 0.04, "Ag": 0.52, "Be": 0.02}, "threshold_shift_V": -1.339, "largest_force_left_eV_per_angstrom": 0.083, "dopants": {"Ag": {"effective_coordination_number": 2.53, "oxygen_bond_angstrom": 2.241, "share_of_its_oxygens_on_Si": 0.62, "share_of_its_oxygens_on_Hf": 0.54}, "Be": {"effective_coordination_number": 3.0, "oxygen_bond_angstrom": 1.552, "share_of_its_oxygens_on_Si": 0.5, "share_of_its_oxygens_on_Hf": 0.5}}, "Si_O_Si_bridges": 41, "oxygens_on_one_Si": 14, "O_O_bonds": 0}, "structure_from_the_learned_potentials": {"cell_angstrom": [10.5, 10.5, 28.0], "elements": "O Si O Si O O O Si Si Si Si O O O O O O O Si O O O O O O O O Si Si O O O Si Si Si Si O O O O O Si O Si Si O O Si O O O Si Si Si O O Si O O O O O O O O O O Si Si O O Si O O O O Hf O Hf O Hf O O O O O O O Hf O O O O Hf O Hf Hf Hf Hf Hf O O O O O O O O Hf Hf O O O O O O O O Hf Hf O O Hf O Hf O O Hf O Hf O Hf O O Hf O Hf O Hf Hf O Hf O O O O Ag Ag Be O Ag O O Be Ag Ag Ag", "tags": "1110001101110111100011001101110100101100111100011110000000010000010000011221121111111212211212212211222212111121112221121222222221121121221211221111111111111", "positions_angstrom": [[9.758, 3.748, 11.592], [3.912, 3.511, 13.004], [6.114, 2.662, 9.417], [8.991, 2.382, 6.243], [5.299, 9.043, 7.142], [9.316, 6.219, 5.157], [0.403, 0.679, 17.127], [5.09, 2.364, 10.656], [4.609, 7.704, 7.725], [2.15, 5.096, 11.265], [7.563, 5.13, 14.068], [7.55, 10.07, 12.409], [9.418, 9.768, 7.505], [2.318, 9.234, 17.328], [7.18, 5.325, 9.762], [3.182, 6.366, 11.271], [4.388, 5.215, 9.35], [3.86, 3.095, 8.031], [1.38, 1.75, 6.602], [6.755, 5.609, 5.15], [2.46, 3.996, 12.401], [4.535, 7.776, 9.34], [10.026, 8.776, 5.156], [5.055, 3.831, 5.891], [4.899, 3.579, 11.701], [8.159, 1.271, 10.222], [8.08, 2.36, 7.597], [4.507, 6.505, 10.337], [9.813, 5.288, 11.089], [8.634, 6.363, 11.564], [10.437, 7.407, 7.355], [9.801, 2.489, 14.305], [5.292, 5.45, 5.823], [2.692, 6.386, 6.174], [2.705, 0.952, 9.344], [8.342, 5.941, 8.783], [5.765, 6.686, 11.347], [9.73, 5.413, 9.473], [0.071, 2.704, 6.516], [8.96, 0.892, 5.539], [2.052, 4.368, 9.79], [1.559, 10.48, 18.038], [5.821, 1.156, 11.469], [7.43, 1.055, 11.719], [9.948, 10.167, 6.007], [8.339, 5.241, 7.342], [8.464, 3.611, 5.324], [7.305, 1.684, 8.856], [3.569, 1.977, 10.294], [8.036, 2.138, 12.719], [3.819, 2.023, 13.643], [4.161, 2.634, 6.508], [5.199, 0.071, 7.657], [8.218, 5.172, 5.723], [0.951, 0.298, 6.004], [2.693, 2.35, 5.837], [10.4, 7.28, 5.724], [2.547, 5.174, 7.267], [3.906, 0.121, 8.636], [10.352, 8.578, 9.749], [8.208, 7.57, 8.624], [5.4, 6.366, 7.19], [3.919, 6.022, 5.14], [6.625, 0.3, 8.365], [1.715, 1.569, 8.166], [1.698, 0.251, 10.383], [4.995, 1.237, 6.531], [9.597, 8.398, 8.355], [3.162, 4.442, 8.595], [3.12, 7.67, 7.068], [1.366, 6.71, 5.323], [7.104, 5.775, 11.335], [5.561, 9.9, 19.198], [1.797, 9.842, 22.856], [1.798, 6.344, 22.86], [0.205, 6.28, 19.226], [5.509, 4.695, 18.359], [1.795, 2.842, 22.856], [5.556, 7.524, 15.393], [5.619, 6.556, 19.206], [1.886, 8.455, 15.435], [0.76, 7.611, 14.089], [0.492, 9.834, 19.157], [6.99, 6.591, 14.448], [3.471, 7.266, 15.419], [4.202, 4.594, 20.846], [2.579, 10.186, 14.602], [9.451, 4.6, 20.845], [2.948, 8.093, 22.432], [5.368, 9.219, 14.135], [0.234, 7.709, 16.619], [9.455, 8.092, 20.847], [7.013, 4.752, 12.567], [2.944, 1.093, 22.429], [6.723, 1.095, 21.043], [3.567, 5.075, 15.83], [0.362, 9.842, 21.327], [5.612, 6.344, 21.331], [10.475, 5.978, 15.304], [9.949, 7.961, 18.504], [9.448, 1.099, 20.844], [1.477, 4.594, 21.042], [9.488, 9.846, 22.795], [9.486, 2.847, 22.796], [5.302, 5.91, 16.614], [9.49, 6.344, 22.802], [6.56, 0.814, 14.498], [7.154, 3.897, 15.039], [4.578, 1.1, 18.639], [9.23, 4.714, 18.637], [6.727, 4.596, 21.04], [9.178, 5.221, 13.997], [10.034, 2.837, 19.034], [1.667, 5.076, 15.355], [4.198, 1.094, 20.846], [7.049, 6.344, 22.859], [4.239, 9.845, 22.804], [6.257, 8.589, 16.811], [4.516, 0.536, 14.809], [8.194, 1.095, 22.428], [9.798, 4.973, 16.816], [4.239, 6.342, 22.8], [8.198, 8.093, 22.43], [1.482, 8.094, 21.04], [2.944, 4.592, 22.43], [7.046, 2.846, 22.857], [6.729, 8.093, 21.042], [5.608, 2.845, 21.33], [7.048, 9.843, 22.857], [9.361, 1.011, 18.455], [4.662, 0.941, 16.654], [5.61, 9.843, 21.331], [3.894, 3.923, 17.352], [8.455, 9.547, 18.596], [0.359, 2.844, 21.327], [7.385, 4.289, 18.178], [8.196, 4.595, 22.43], [1.473, 1.093, 21.04], [7.991, 2.146, 15.099], [0.361, 6.345, 21.33], [2.617, 1.0, 18.618], [6.802, 8.276, 18.644], [4.204, 8.1, 20.849], [4.236, 2.844, 22.799], [4.39, 4.525, 14.141], [0.75, 5.844, 11.585], [0.996, 1.308, 14.813], [2.128, 0.156, 12.458], [6.639, 9.996, 13.661], [5.456, 2.763, 19.214], [0.166, 1.851, 10.65], [8.249, 1.564, 16.958], [8.288, 6.908, 18.41], [9.354, 2.97, 12.878], [8.92, 9.064, 11.164], [0.921, 8.226, 11.886], [3.36, 8.041, 18.858]]}, "structure_after_r2SCAN": {"cell_angstrom": [10.5, 10.5, 28.0], "elements": "O Si O Si O O O Si Si Si Si O O O O O O O Si O O O O O O O O Si Si O O O Si Si Si Si O O O O O Si O Si Si O O Si O O O Si Si Si O O Si O O O O O O O O O O Si Si O O Si O O O O Hf O Hf O Hf O O O O O O O Hf O O O O Hf O Hf Hf Hf Hf Hf O O O O O O O O Hf Hf O O O O O O O O Hf Hf O O Hf O Hf O O Hf O Hf O Hf O O Hf O Hf O Hf Hf O Hf O O O O Ag Ag Be O Ag O O Be Ag Ag Ag", "tags": "1110001101110111100011001101110100101100111100011110000000010000010000011221121111111212211212212211222212111121112221121222222221121121221211221111111111111", "positions_angstrom": [[9.794, 3.832, 11.575], [3.946, 3.672, 12.984], [6.104, 2.678, 9.393], [8.991, 2.382, 6.243], [5.299, 9.043, 7.142], [9.316, 6.219, 5.157], [0.422, 1.084, 17.051], [5.096, 2.43, 10.657], [4.609, 7.704, 7.725], [2.143, 5.164, 11.251], [7.6, 5.336, 14.05], [7.599, 10.187, 12.42], [9.418, 9.768, 7.505], [2.303, 9.598, 17.258], [7.188, 5.314, 9.759], [3.192, 6.414, 11.251], [4.386, 5.238, 9.329], [3.86, 3.095, 8.031], [1.38, 1.75, 6.602], [6.755, 5.609, 5.15], [2.466, 4.083, 12.397], [4.526, 7.802, 9.329], [10.026, 8.776, 5.156], [5.055, 3.831, 5.891], [4.904, 3.694, 11.648], [8.172, 1.32, 10.205], [8.08, 2.36, 7.597], [4.509, 6.528, 10.317], [9.828, 5.37, 11.071], [8.638, 6.453, 11.493], [10.437, 7.407, 7.355], [9.805, 2.676, 14.292], [5.292, 5.45, 5.823], [2.692, 6.386, 6.174], [2.72, 0.972, 9.345], [8.342, 5.941, 8.783], [5.78, 6.738, 11.296], [9.744, 5.44, 9.452], [0.071, 2.704, 6.516], [8.96, 0.892, 5.539], [2.054, 4.394, 9.792], [1.573, 10.871, 17.953], [5.842, 1.252, 11.492], [7.458, 1.154, 11.711], [9.948, 10.167, 6.007], [8.339, 5.241, 7.342], [8.464, 3.611, 5.324], [7.295, 1.694, 8.85], [3.583, 2.006, 10.292], [8.054, 2.268, 12.674], [3.895, 2.187, 13.612], [4.161, 2.634, 6.508], [5.199, 0.071, 7.657], [8.218, 5.172, 5.723], [0.951, 0.298, 6.004], [2.693, 2.35, 5.837], [10.4, 7.28, 5.724], [2.547, 5.174, 7.267], [3.906, 0.121, 8.636], [10.35, 8.594, 9.742], [8.208, 7.57, 8.624], [5.4, 6.366, 7.19], [3.919, 6.022, 5.14], [6.625, 0.3, 8.365], [1.715, 1.569, 8.166], [1.71, 0.283, 10.39], [4.995, 1.237, 6.531], [9.597, 8.398, 8.355], [3.162, 4.442, 8.595], [3.12, 7.67, 7.068], [1.366, 6.71, 5.323], [7.117, 5.833, 11.309], [5.574, 10.321, 19.117], [1.818, 10.282, 22.788], [1.819, 6.784, 22.793], [0.238, 6.711, 19.155], [5.517, 5.091, 18.34], [1.816, 3.281, 22.789], [5.603, 7.76, 15.348], [5.627, 6.991, 19.126], [1.915, 8.705, 15.411], [0.809, 7.904, 14.008], [0.512, 10.256, 19.087], [7.017, 6.806, 14.375], [3.512, 7.53, 15.413], [4.223, 5.034, 20.779], [2.632, 10.42, 14.576], [9.473, 5.039, 20.778], [2.969, 8.532, 22.364], [5.373, 9.414, 14.073], [0.231, 8.029, 16.531], [9.476, 8.531, 20.78], [7.04, 4.862, 12.575], [2.966, 1.532, 22.361], [6.744, 1.534, 20.976], [3.576, 5.344, 15.798], [0.383, 10.282, 21.259], [5.634, 6.783, 21.263], [10.486, 6.277, 15.232], [9.97, 8.372, 18.437], [9.47, 1.538, 20.776], [1.498, 5.034, 20.974], [9.509, 10.286, 22.727], [9.507, 3.286, 22.729], [5.345, 6.159, 16.544], [9.511, 6.783, 22.735], [6.624, 0.973, 14.503], [7.199, 4.117, 15.035], [4.59, 1.524, 18.594], [9.248, 5.137, 18.592], [6.748, 5.035, 20.973], [9.21, 5.456, 13.936], [10.066, 3.262, 18.978], [1.682, 5.385, 15.294], [4.219, 1.533, 20.779], [7.07, 6.783, 22.792], [4.26, 10.284, 22.737], [6.29, 8.874, 16.733], [4.576, 0.743, 14.806], [8.215, 1.534, 22.361], [9.796, 5.33, 16.754], [4.26, 6.781, 22.732], [8.219, 8.533, 22.363], [1.503, 8.533, 20.973], [2.966, 5.031, 22.363], [7.067, 3.285, 22.79], [6.75, 8.532, 20.975], [5.63, 3.285, 21.263], [7.069, 10.282, 22.79], [9.413, 1.423, 18.436], [4.69, 1.274, 16.611], [5.631, 10.282, 21.264], [3.866, 4.268, 17.366], [8.482, 9.958, 18.542], [0.38, 3.284, 21.26], [7.402, 4.718, 18.163], [8.217, 5.034, 22.362], [1.494, 1.533, 20.972], [8.002, 2.356, 15.099], [0.382, 6.784, 21.263], [2.635, 1.378, 18.539], [6.838, 8.702, 18.594], [4.225, 8.539, 20.782], [4.257, 3.283, 22.731], [4.388, 4.714, 14.108], [0.759, 5.939, 11.553], [1.04, 1.543, 14.726], [2.202, 0.273, 12.449], [6.661, 10.165, 13.654], [5.506, 3.166, 19.156], [0.213, 1.939, 10.66], [8.237, 1.92, 16.976], [8.318, 7.32, 18.363], [9.362, 3.084, 12.856], [8.921, 9.109, 11.182], [0.958, 8.372, 11.826], [3.477, 8.413, 18.728]]}, "run_times": ["melt and quench of 2 cells with the learned potential PET-MAD, 64 runs (157 atoms): 2,013 to 5,368 s each on 4 vCPUs (AMD EPYC, Intel Xeon).", "r²SCAN relaxation, 124 runs (157 atoms): 107 to 749 s each on 16 vCPUs (AMD EPYC, Intel Xeon).", "HSE06 single point, 4 runs (157 atoms): 592 to 692 s each on 16 vCPUs (AMD EPYC)."]}